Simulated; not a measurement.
{"formula": "Ba3Fe2O6", "space_group": "I4/mmm", "property": "band gap and magnetic moments under pressure", "method": {"name": "r²SCAN+U (U = 2.5 eV on Fe), from cells of slightly less and more volume with the shape and atoms relaxed, at 0 K", "program": "dft", "known_error": "In our tests of r²SCAN on nine mostly stiff crystals without moments, the gap's dE/d ln V was on average 1.0 eV from the measured one and its dE/dP 7 meV per GPa, though a soft crystal's error per GPa can be many times that, and those tests say nothing of a magnet's slopes."}, "notes": ["The remaining notes are on the crystal's structure and ground state.", "In our tests on oxides, the gap in r²SCAN with a U missed measured ones by 0.5 eV on average, and was about as often too wide as too narrow.", "r²SCAN+U can choose the wrong magnetic order, or give one to a crystal that really has none."], "caution": "Some of these results are doubtful; see the notes after them.", "structure": {"cell": {"a": 4.003, "c": 21.476}, "sites": [["Ba", "2a", 0, 0, 0], ["Ba", "4e", 0, 0, 0.1809], ["Fe", "4e", 0, 0, 0.3963], ["O", "4e", 0, 0, 0.3083], ["O", "8g", 0, 0.5, 0.0872]], "relaxed_in": "r²SCAN+U (U = 2.5 eV on Fe)", "starting_structure": "a calculated one, made by putting other elements into a structure from the Materials Project or the Crystallography Open Database and relaxing it with the learned potential PET-OMat"}, "values": {"gap_slope_with_pressure_meV_per_GPa": -6.8, "gap_slope_with_log_volume_eV": 0.71, "least_direct_gap_slope_with_log_volume_eV": -1.24, "log_moment_slope_with_log_volume": 0.13, "hydrostatic_bulk_modulus_GPa": 105}, "ground_state": {"method": "r²SCAN+U", "program": "dft", "energy_above_hull_meV_per_atom": 0, "band_gap_eV": 2.09, "magnetic_order": "antiferromagnetic"}, "notes_on_the_results": {"notes": ["With 2% less and more volume (steps of 0.02 in ln V), and the shape and atoms relaxed, in the same magnetic order, the pressure changes by +2.21 and −1.98 GPa, which is a bulk modulus of 105 GPa. Each 1% of volume changes a by 0.30% and c by 0.40%.", "The r²SCAN+U gap changes by −15 meV when squeezed and by +13 meV when stretched, so dE/d ln V is 0.71 eV and dE/dP is −6.8 meV per GPa.", "The least direct gap changes by +27 meV when squeezed and by −22 meV when stretched, so its dE/d ln V is −1.24 eV and its dE/dP is 11.8 meV per GPa.", "The integral of the spin density's size, which is 0.82 μB per atom, changes by −0.26% when squeezed and by +0.26% when stretched, so d ln m/d ln V is 0.13.", "A slope of under 1 eV in the volume is within the method's error, so even its sign is unsure."]}, "run_times": {"this_property": ["r²SCAN+U relaxation in a fixed cell, 6 runs (22 atoms, 128 k-points, spin-polarised): from 22 s (1 step) to 3.5 min (5 steps) on 16 vCPUs (AMD EPYC), summing to 6.1 min.", "r²SCAN+U single point with band energies, 3 runs (22 atoms, 128 k-points, bands at 53 k-points, spin-polarised): 28 s each on 16 vCPUs (AMD EPYC), summing to 84 s.", "Together these used 2.0 vCPU-hours."]}}